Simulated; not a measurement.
{"formula": "Sc5Au4Zn", "space_group": "P4/mmm", "property": "plasma frequency and Fermi velocity", "method": {"name": "r²SCAN", "program": "The DFT code and BoltzTraP2 26.3.1", "known_error": "In our tests on 28 metals, its plasma frequencies missed the measured ones by 13% in the median and were mostly too high, most of all in the magnets Fe and FeSn, at 1.7 and 2.6 times the measured."}, "notes": ["BoltzTraP2 interpolated the bands from 720 irreducible k-points. The sums over the Fermi surface are at 300 K, without spin–orbit coupling. The plasma frequency is Drude's, unscreened. All electrons are taken to have one mean free path λ, which isn't calculated. Correlations that make electrons heavier are left out."], "values": {"plasma_frequency_eV": 4.82, "rms_fermi_velocity_1e5_m_per_s": 5.43, "resistivity_times_mean_free_path_1e-16_ohm_m2": 11.9, "lowest_plasma_frequency_eV": 3.95, "highest_plasma_frequency_eV": 5.21, "resistivity_times_mean_free_path_along_best_axis_1e-16_ohm_m2": 10.2, "resistivity_times_mean_free_path_along_worst_axis_1e-16_ohm_m2": 17.7}, "structure": {"cell": {"a": 3.388, "c": 16.714}, "sites": [["Sc", "1a", 0, 0, 0], ["Sc", "2g", 0, 0, 0.2018], ["Sc", "2g", 0, 0, 0.4027], ["Au", "2h", 0.5, 0.5, 0.1019], ["Au", "2h", 0.5, 0.5, 0.3051], ["Zn", "1d", 0.5, 0.5, 0.5]], "relaxed_in": "r²SCAN", "starting_structure": "a calculated one from the Alexandria database"}, "ground_state": {"method": "r²SCAN", "program": "dft", "energy_above_hull_meV_per_atom": 6, "magnetic_order": "none"}, "notes_on_the_results": {"notes": ["The plasma frequency is 5.21 eV in the ab plane and 3.95 along c, with a root mean square of 4.82. On their own k-mesh, these sums have 0.58 states per eV and atom at the Fermi level.", "The resistivity times λ is 10.2 × 10⁻¹⁶ Ω m² in the ab plane and 17.7 along c, with a harmonic mean of 11.9."]}, "run_times": {"this_property": ["r²SCAN single point with band energies (10 atoms, 256 k-points, bands at 56 k-points): 17 s on 4 vCPUs (AMD EPYC).", "r²SCAN single point with band energies, 6 runs (10 atoms, 256 k-points): from 9 s (bands at 275 k-points) to 18 s (bands at 320 k-points) on 16 vCPUs (AMD EPYC), summing to 86 s.", "BoltzTraP2, band interpolation and Boltzmann transport, 4 runs (10 atoms, 9 bands): from 6 s (275 irreducible k-points) to 11 s (720 irreducible k-points) on 4 vCPUs (AMD EPYC), summing to 32 s.", "Together these used 26 vCPU-minutes."]}}